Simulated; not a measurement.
{"material": "amorphous SiO₂/largely crystalline HfO₂ with an oxide layer of Sn, at 10.9×10¹⁴ cations/cm²", "family": "thinner and thicker dipole layers between amorphous silica and largely crystalline hafnia", "design": {"dopant": "Sn", "codopant": null, "share": 50, "cations": 12}, "added_cations_1e14_per_cm2": {"Sn": 10.88}, "method": "Learned potentials made this structure. NEP89 quenched the two films, and PET-MAD relaxed them, and then, with every mass set to 25 u, melted the middle of the stack at 5000 K, held it at 3200 K for 4.5 ps, cooled it to 1400 K in 9 ps and then to 100 K, and relaxed it. r²SCAN at 500 eV (PAW, Γ point, dipole correction) then relaxed it for up to 12 steps, towards 0.12 eV/Å. Atoms tagged 0 stayed where the potentials put them, and those tagged 2 moved as one body. The undoped stacks' and crystalline oxides' values were calculated beforehand in the DFT code, with the same PAW files. A threshold shift is the vacuum step of a blank, which is the same stack with a layer of HfO₂, less this stack's. The blank's layer has as many cations as this one. What HSE06 adds to the blank is taken from a blank with eight. No cell was tested for whether bonds still join the silica to the hafnia.", "check_against_measurements": "At this dose the method failed its check. With La, Al and Y, mean shifts from the blank were 0.37 V off, where predicting no shift gives 0.29, though the three came out in the measured order. From the stack with no layer, which wasn't the check's zero, they were 0.20 V off. The measured values were interpolated or scaled from other doses, and the other elements and quantities are unchecked at this one. No measured shift was compared for Sn.", "limits": "There is no silicon channel, gate metal or fixed charge, and the layer was put at the interface by hand. The potentials have no explicit long-range electrostatics. PET-MAD's energies favour large dipoles more than r²SCAN's do, so it probably exaggerates differences between layers. The slab's free faces can set its gap. The melt's height is fixed by an assumed volume for each oxide, which the added thickness mostly repeats.", "note": "This is one small glass. Its step scatters from glass to glass by 0.6 to 1.2 V, depending on the layer, so only the mean of many is a prediction. A state's shares are as the DFT code divides it among the atoms, and another division would give other shares.", "zero_of_the_shifts": "The blank only adds HfO₂ to HfO₂, which should shift nothing, yet its vacuum step lies 0.41 ± 0.05 V from that of the stack with no layer, for an unknown cause. So the zero of these shifts is unsure by about that much, and those from the blank were mostly more negative than the measured ones.", "threshold_shift_of_all_cells_V": {"mean": 0.073, "standard_error": 0.07, "cells": 122, "mean_from_the_stack_with_no_layer": 0.473}, "r2SCAN": {"vacuum_step_hafnia_less_silica_eV": -1.088, "slab_gap_eV": 2.625, "highest_filled_state_shares": {"O": 0.96, "Si": 0.0, "Hf": 0.04, "Sn": 0.0}, "lowest_empty_state_shares": {"O": 0.59, "Si": 0.03, "Hf": 0.01, "Sn": 0.37}, "threshold_shift_V": -0.705, "largest_force_left_eV_per_angstrom": 0.11, "dopants": {"Sn": {"effective_coordination_number": 4.6, "oxygen_bond_angstrom": 1.998, "share_of_its_oxygens_on_Si": 0.36, "share_of_its_oxygens_on_Hf": 0.36}}, "Si_O_Si_bridges": 41, "oxygens_on_one_Si": 14, "O_O_bonds": 0}, "structure_from_the_learned_potentials": {"cell_angstrom": [10.5, 10.5, 31.0], "elements": "O O O O O O Si Si Si O O O Si O Si Si Si Si O O O O O Si O O O Si O O Si O O O Si O O O Si O O Si O O O O O Si Si O Si O O O O O Si O O Si O Si O Si Si Si O O Si O O O O Hf Hf O Hf Hf O O Hf O O O Hf O O O O O O O Hf O Hf O O O O O Hf Hf O O O Hf Hf Hf O Hf O Hf O O O Hf O Hf O O O O O Hf O O O O O Hf O O Hf O Hf O O O Hf O O Hf Hf O O Sn Sn O O O O O Sn O O O O O O O O Sn Sn O Sn O O O Sn O O O O Sn Sn O O Sn Sn Sn", "tags": "110011000000110100011000011101011011011011000001000010111000010101010111122221121222212121222121212221222112111121121212212111122212111111112212111111111111111111111111111111111111", "positions_angstrom": [[1.027, 3.757, 11.256], [3.247, 5.54, 10.847], [2.245, 6.961, 6.064], [9.739, 0.756, 5.277], [9.087, 1.704, 9.693], [6.806, 9.924, 10.358], [4.377, 3.445, 6.845], [8.325, 4.834, 6.625], [2.793, 5.748, 6.992], [3.972, 4.904, 6.213], [1.731, 2.239, 8.915], [9.006, 8.667, 5.605], [3.867, 9.207, 11.403], [2.379, 9.214, 12.076], [6.05, 4.673, 8.853], [7.425, 0.23, 11.6], [5.438, 9.182, 6.681], [8.047, 7.608, 6.402], [8.058, 1.578, 7.048], [3.214, 2.545, 11.202], [3.979, 7.95, 10.406], [2.16, 9.079, 7.814], [0.265, 2.458, 6.854], [9.608, 6.411, 8.636], [4.755, 3.789, 8.405], [7.079, 3.749, 9.699], [0.29, 7.621, 11.832], [10.083, 0.57, 10.38], [3.973, 8.956, 6.006], [8.737, 3.53, 11.619], [6.451, 1.424, 6.925], [6.96, 1.739, 11.32], [4.927, 9.155, 12.606], [10.213, 9.863, 7.484], [9.301, 6.984, 11.704], [0.88, 1.19, 11.067], [1.187, 9.284, 5.406], [5.564, 5.994, 9.603], [4.181, 4.601, 15.258], [9.506, 5.06, 7.738], [9.283, 6.271, 10.22], [1.552, 5.975, 14.719], [5.422, 9.258, 8.324], [1.712, 4.614, 7.464], [3.032, 2.526, 6.731], [6.487, 8.022, 6.275], [5.645, 2.652, 6.213], [4.006, 6.481, 9.797], [9.346, 2.083, 6.187], [3.34, 6.514, 8.304], [2.411, 8.58, 6.278], [6.914, 4.845, 7.472], [6.696, 8.56, 15.32], [8.411, 7.38, 8.011], [0.169, 9.67, 9.805], [9.099, 0.154, 11.639], [1.744, 2.436, 10.538], [0.404, 7.352, 8.407], [8.251, 6.157, 5.688], [1.647, 2.975, 7.486], [6.047, 0.08, 6.122], [1.171, 8.48, 12.897], [5.942, 1.275, 8.458], [7.989, 2.715, 10.503], [10.173, 9.781, 5.863], [5.561, 10.447, 9.392], [8.738, 3.546, 5.704], [4.261, 10.472, 10.389], [0.667, 8.96, 8.428], [1.164, 7.522, 17.282], [0.252, 9.512, 13.719], [2.948, 5.656, 15.453], [9.126, 6.782, 21.933], [2.091, 4.422, 24.191], [9.088, 4.416, 24.197], [0.339, 0.281, 23.899], [0.344, 7.006, 25.292], [7.292, 7.98, 21.618], [9.301, 5.748, 18.213], [7.342, 5.531, 23.912], [2.347, 0.276, 20.176], [7.342, 0.282, 23.906], [5.594, 5.862, 25.723], [0.324, 3.002, 23.708], [3.84, 1.753, 25.292], [4.157, 9.694, 20.134], [2.089, 0.613, 25.709], [0.378, 6.367, 20.131], [5.588, 3.05, 25.676], [2.103, 9.845, 18.466], [2.099, 8.306, 25.655], [3.858, 8.255, 23.704], [0.335, 1.754, 25.291], [2.03, 9.46, 21.792], [3.849, 7.008, 25.291], [10.179, 8.802, 19.867], [9.095, 8.303, 25.669], [7.543, 6.625, 20.093], [2.095, 5.866, 25.715], [2.083, 3.052, 25.658], [5.594, 9.667, 24.187], [0.314, 7.87, 21.638], [9.091, 0.608, 25.717], [3.844, 0.282, 23.897], [5.599, 8.304, 25.667], [7.335, 2.734, 21.595], [9.018, 0.051, 20.437], [5.594, 4.417, 24.2], [8.158, 8.26, 17.532], [3.909, 2.87, 21.529], [2.203, 1.7, 21.765], [5.853, 5.426, 20.043], [5.586, 0.607, 25.715], [9.11, 1.545, 21.906], [10.283, 3.525, 19.871], [7.338, 1.754, 25.299], [5.504, 1.582, 21.475], [9.09, 9.667, 24.19], [4.461, 8.04, 16.795], [9.097, 5.86, 25.721], [3.848, 3.003, 23.711], [2.176, 6.941, 21.899], [3.846, 5.53, 23.907], [3.086, 3.237, 18.13], [8.696, 0.484, 15.579], [3.654, 1.812, 19.599], [4.023, 4.313, 20.002], [9.082, 3.051, 25.675], [7.336, 3.0, 23.714], [2.092, 9.672, 24.184], [9.114, 9.335, 22.094], [0.341, 5.528, 23.906], [3.885, 8.194, 21.558], [2.02, 4.192, 21.88], [0.333, 2.615, 21.633], [9.11, 4.096, 22.076], [7.374, 4.087, 20.079], [5.437, 6.852, 21.446], [2.235, 5.552, 20.315], [5.63, 9.265, 22.164], [0.338, 8.253, 23.706], [7.347, 7.008, 25.298], [9.081, 5.31, 20.396], [7.348, 8.252, 23.709], [8.174, 8.072, 12.073], [10.233, 2.107, 18.337], [5.822, 0.284, 19.871], [4.15, 3.99, 13.745], [1.992, 4.782, 18.487], [7.301, 9.377, 20.156], [10.481, 2.073, 13.646], [7.936, 6.183, 15.775], [7.718, 10.144, 17.02], [7.312, 10.355, 13.186], [5.633, 4.093, 22.054], [0.245, 5.656, 15.557], [5.613, 5.396, 15.363], [9.186, 0.356, 18.281], [9.163, 5.796, 12.848], [9.005, 3.028, 17.143], [1.552, 2.131, 17.667], [7.332, 5.358, 14.02], [9.442, 0.437, 13.811], [0.378, 1.049, 20.099], [6.217, 7.052, 16.649], [6.018, 0.153, 17.858], [3.362, 7.168, 19.661], [8.609, 3.928, 14.515], [2.923, 8.161, 17.942], [7.516, 1.423, 20.018], [1.408, 4.835, 13.484], [1.721, 7.415, 14.009], [4.067, 3.51, 16.438], [6.572, 8.393, 13.325], [2.933, 4.222, 12.218], [6.162, 6.464, 12.963], [5.786, 5.877, 18.155], [10.108, 3.88, 12.93], [9.233, 4.8, 16.435], [9.971, 7.647, 18.246]]}, "structure_after_r2SCAN": {"cell_angstrom": [10.5, 10.5, 31.0], "elements": "O O O O O O Si Si Si O O O Si O Si Si Si Si O O O O O Si O O O Si O O Si O O O Si O O O Si O O Si O O O O O Si Si O Si O O O O O Si O O Si O Si O Si Si Si O O Si O O O O Hf Hf O Hf Hf O O Hf O O O Hf O O O O O O O Hf O Hf O O O O O Hf Hf O O O Hf Hf Hf O Hf O Hf O O O Hf O Hf O O O O O Hf O O O O O Hf O O Hf O Hf O O O Hf O O Hf Hf O O Sn Sn O O O O O Sn O O O O O O O O Sn Sn O Sn O O O Sn O O O O Sn Sn O O Sn Sn Sn", "tags": "110011000000110100011000011101011011011011000001000010111000010101010111122221121222212121222121212221222112111121121212212111122212111111112212111111111111111111111111111111111111", "positions_angstrom": [[1.168, 3.737, 11.19], [3.366, 5.541, 10.848], [2.245, 6.961, 6.064], [9.739, 0.756, 5.277], [9.197, 1.803, 9.763], [7.012, 9.988, 10.278], [4.377, 3.445, 6.845], [8.325, 4.834, 6.625], [2.793, 5.748, 6.992], [3.972, 4.904, 6.213], [1.731, 2.239, 8.915], [9.006, 8.667, 5.605], [4.05, 9.142, 11.424], [2.616, 9.287, 12.173], [6.05, 4.673, 8.853], [7.526, 0.252, 11.606], [5.438, 9.182, 6.681], [8.047, 7.608, 6.402], [8.058, 1.578, 7.048], [3.362, 2.5, 11.108], [3.924, 7.986, 10.316], [2.16, 9.079, 7.814], [0.265, 2.458, 6.854], [9.608, 6.411, 8.636], [4.755, 3.789, 8.405], [7.097, 3.782, 9.742], [0.634, 7.603, 11.725], [10.173, 0.613, 10.392], [3.973, 8.956, 6.006], [8.798, 3.616, 11.708], [6.451, 1.424, 6.925], [7.067, 1.772, 11.368], [5.141, 8.787, 12.526], [10.213, 9.863, 7.484], [9.641, 6.959, 11.685], [1.026, 1.143, 11.055], [1.187, 9.284, 5.406], [5.597, 6.032, 9.554], [4.662, 4.485, 15.055], [9.506, 5.06, 7.738], [9.426, 6.233, 10.228], [1.982, 5.863, 14.65], [5.422, 9.258, 8.324], [1.712, 4.614, 7.464], [3.032, 2.526, 6.731], [6.487, 8.022, 6.275], [5.645, 2.652, 6.213], [4.042, 6.508, 9.766], [9.346, 2.083, 6.187], [3.34, 6.514, 8.304], [2.411, 8.58, 6.278], [6.914, 4.845, 7.472], [7.207, 8.272, 15.144], [8.411, 7.38, 8.011], [0.176, 9.692, 9.795], [9.218, 0.228, 11.687], [1.86, 2.403, 10.519], [0.404, 7.352, 8.407], [8.251, 6.157, 5.688], [1.647, 2.975, 7.486], [6.047, 0.08, 6.122], [1.45, 8.408, 12.887], [5.942, 1.275, 8.458], [8.061, 2.793, 10.567], [10.173, 9.781, 5.863], [5.68, 10.432, 9.396], [8.738, 3.546, 5.704], [4.482, 10.452, 10.502], [0.667, 8.96, 8.428], [1.875, 7.41, 17.119], [0.464, 9.352, 13.752], [3.434, 5.537, 15.269], [9.93, 6.582, 21.815], [2.896, 4.231, 24.057], [9.893, 4.224, 24.063], [1.144, 0.089, 23.765], [1.15, 6.814, 25.158], [8.14, 7.745, 21.492], [10.008, 5.604, 18.125], [8.147, 5.34, 23.778], [3.108, 0.113, 20.099], [8.147, 0.09, 23.772], [6.399, 5.67, 25.589], [1.129, 2.811, 23.574], [4.646, 1.561, 25.158], [4.865, 9.497, 20.024], [2.894, 0.421, 25.575], [1.166, 6.16, 20.021], [6.393, 2.859, 25.542], [2.806, 9.795, 18.329], [2.904, 8.114, 25.521], [4.663, 8.063, 23.57], [1.141, 1.562, 25.157], [2.79, 9.245, 21.685], [4.654, 6.816, 25.157], [11.002, 8.603, 19.733], [9.9, 8.111, 25.535], [8.319, 6.386, 19.999], [2.9, 5.674, 25.581], [2.888, 2.861, 25.524], [6.4, 9.476, 24.053], [1.128, 7.662, 21.518], [9.896, 0.416, 25.583], [4.649, 0.09, 23.763], [6.404, 8.112, 25.533], [8.127, 2.539, 21.472], [9.863, -0.14, 20.339], [6.399, 4.225, 24.066], [9.002, 8.175, 17.278], [4.648, 2.715, 21.396], [2.982, 1.485, 21.721], [6.64, 5.209, 19.948], [6.391, 0.416, 25.581], [9.936, 1.35, 21.801], [11.077, 3.358, 19.741], [8.143, 1.562, 25.165], [6.232, 1.433, 21.334], [9.895, 9.475, 24.056], [5.029, 7.896, 16.645], [9.902, 5.669, 25.587], [4.654, 2.812, 23.576], [2.988, 6.716, 21.791], [4.651, 5.338, 23.773], [3.786, 3.059, 17.946], [8.861, 0.475, 15.446], [4.242, 1.725, 19.497], [4.795, 4.173, 19.873], [9.887, 2.859, 25.541], [8.142, 2.809, 23.58], [2.898, 9.48, 24.05], [9.932, 9.131, 21.967], [1.146, 5.337, 23.772], [4.63, 7.978, 21.428], [2.807, 3.998, 21.733], [1.133, 2.432, 21.524], [9.906, 3.897, 21.945], [8.167, 3.854, 19.934], [6.209, 6.694, 21.3], [3.021, 5.366, 20.154], [6.472, 9.166, 21.937], [1.144, 8.062, 23.572], [8.152, 6.816, 25.164], [9.879, 5.11, 20.273], [8.153, 8.06, 23.575], [8.553, 8.072, 12.062], [11.004, 1.988, 18.211], [6.64, -0.085, 20.005], [4.603, 3.909, 13.528], [2.749, 4.615, 18.328], [8.204, 9.086, 19.988], [10.804, 1.978, 13.538], [8.416, 5.989, 15.726], [8.417, 10.052, 17.085], [7.354, 10.249, 13.117], [6.433, 3.92, 21.906], [0.727, 5.583, 15.564], [6.076, 5.292, 15.19], [9.984, 0.24, 18.163], [9.629, 5.783, 12.851], [9.686, 2.864, 17.075], [2.245, 2.024, 17.386], [7.81, 5.256, 13.92], [9.757, 0.363, 13.77], [1.175, 0.903, 19.965], [6.709, 6.863, 16.499], [6.723, -0.096, 17.965], [4.04, 7.051, 19.524], [9.052, 3.812, 14.468], [3.571, 8.09, 17.851], [8.286, 1.13, 20.005], [1.769, 4.673, 13.464], [2.068, 7.294, 13.907], [4.651, 3.36, 16.197], [6.882, 8.239, 13.204], [3.237, 4.151, 12.159], [6.662, 6.28, 12.772], [6.478, 5.723, 18.065], [10.411, 3.793, 12.845], [9.728, 4.648, 16.375], [10.695, 7.495, 18.084]]}, "run_times": ["melt and quench of 2 cells with the learned potential PET-MAD, 64 runs (180 atoms): 2,368 to 6,278 s each on 4 vCPUs (AMD EPYC, Intel Xeon).", "r²SCAN relaxation, 126 runs (180 atoms): 95 to 953 s each on 16 vCPUs (AMD EPYC, Intel Xeon).", "HSE06 single point, 4 runs (180 atoms): 495 to 912 s each on 16 vCPUs (AMD EPYC, Intel Xeon)."]}